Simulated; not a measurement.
{"formula": "Ca3InGa3", "space_group": "C2/m", "property": "orbital make-up of the electronic states", "method": {"name": "r²SCAN, with Löwdin's projections of the states", "program": "our DFT code", "known_error": "In our tests on 61 crystals, our DFT code and VASP agreed within 0.05 eV on a centre and 1 point on a share nine times in ten, but another choice of orbitals often changes a share by 10 to 60% of itself, and typically moves a centre by 0.1 eV, or by 0.3 for an early metal's d and 0.7 for a metal's p."}, "notes": ["Our DFT code projects the states on free atoms' orbitals, made orthogonal by Löwdin's method, and our own script averages over energy, so counts and shares are approximate.", "A shell's centre is the mean energy of the middle 80% of its filled states, over all its element's atoms, and its marks are the means around their 10% and 90% points. Its count includes its share of the bonds, so a formally empty shell has one too.", "Energies are from the Fermi level, and states are counted down to −17 eV. A shell may have gaps between its marks, so its centre is a mean and needn't be a level. Weight in a distant band can pull a mark far out, and the centre too.", "Densities of states are of both spins, and are converged to about 5%, except beside narrow peaks and in dips. Those at the Fermi level are averaged over about 0.1 eV, so beside a steep edge they take in its tail.", "The rest of the states lies in shells that aren't named, such as most elements' outer s, or in no orbital, as between the atoms. Most metals' empty p shells aren't projected on, so their neighbours' counts and shares take in part of that weight.", "The empty d shell of Ca is projected on for the shares, and not for the counts.", "The d shell of Ca is wide enough to take in part of the neighbours' states, so its weight at the Fermi level can be too high.", "These states are calculated without spin–orbit coupling, which would split In 5p."], "structure": {"cell": {"a": 11.24, "b": 4.547, "c": 14.817, "beta": 110.28}, "sites": [["Ca", "4i", 0.0255, 0, 0.3755], ["Ca", "4i", 0.1076, 0, 0.925], ["Ca", "4i", 0.2385, 0, 0.2204], ["In", "4i", 0.2602, 0, 0.6058], ["Ga", "4i", 0.3793, 0, 0.4596], ["Ga", "4i", 0.3993, 0, 0.9255], ["Ga", "4i", 0.4689, 0, 0.7767]], "relaxed_in": "r²SCAN", "starting_structure": "a calculated one from the Alexandria database"}, "values": {"filled_shells": {"In 5s": {"electrons_per_atom": 1.1, "centre_eV": -5.98, "lower_mark_eV": -8.8, "upper_mark_eV": -2.4}, "In 5p": {"electrons_per_atom": 2.4, "centre_eV": -2.87, "lower_mark_eV": -7.2, "upper_mark_eV": -0.6}, "Ga 4s": {"electrons_per_atom": 1.3, "centre_eV": -6.09, "lower_mark_eV": -8.3, "upper_mark_eV": -2.6}, "Ga 4p": {"electrons_per_atom": 2.8, "centre_eV": -1.92, "lower_mark_eV": -5.7, "upper_mark_eV": -0.4}}, "states_at_the_fermi_level_per_eV_per_atom": 0.47, "mean_states_per_eV_per_atom_in_ranges_from_the_fermi_level": {"−1.5 to 0 eV": 0.55, "−0.3 to 0 eV": 0.44, "0 to 0.3 eV": 0.44, "0 to 1.5 eV": 0.48}, "shares_at_the_fermi_level_percent": {"Ga 4p": 50, "Ca 3d": 36, "In 5p": 6, "Ga 4s": 2, "In 5s": 1, "the rest": 5}, "states_at_the_fermi_level_per_eV_per_atom_of_its_element": {"Ca 3d": 0.39, "In 5s": 0.021, "In 5p": 0.21, "Ga 4s": 0.027, "Ga 4p": 0.55}}, "ground_state": {"method": "r²SCAN", "program": "our DFT code", "energy_above_hull_meV_per_atom": 36, "magnetic_order": "none"}, "notes_on_the_results": {"notes": ["Within 1.5 eV of the Fermi level the density of states, per eV and atom and averaged over about 0.1 eV, is highest (0.72) at −0.55 eV. It stays above half of that from −2.03 to +0.23 eV, which reaches beyond those 1.5 eV. Within 1.5 eV of the Fermi level it is lowest (0.25) at +0.45 eV."]}, "run_times": {"this_property": ["Our DFT code, r²SCAN single point with density of states, 2 runs (14 atoms, 9×9×9 k-mesh, 16×16×16 k-mesh for the density of states): 4.0 to 4.4 min each on 16 vCPUs (AMD EPYC).", "Of these, the runs added for the analysis of the shells (methods run: r²SCAN) used 63 vCPU-minutes.", "Of these, the runs added for the analysis of the Fermi level (methods run: r²SCAN) used 71 vCPU-minutes.", "A calculation may also rest on runs that weren't added for it."]}}